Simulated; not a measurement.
{"formula": "Mg6Bi2PN", "space_group": "Fm-3m", "property": "effective masses", "method": {"name": "r²SCAN without spin–orbit coupling or phonons, as the bare bands' conductivity masses, averaged over each edge's carriers at 300 K", "program": "The DFT code and BoltzTraP2 26.3.1", "known_error": "In our tests on two lead chalcogenides, of whose gaps spin–orbit coupling takes much, masses without it were about four times the measured ones or more."}, "notes": ["The distance to the next band is the least at one k-point, among the states within 0.1 eV of the edge.", "A density-of-states mass gives the effective density of states at 300 K, and can lie under the conductivity mass where a band isn't parabolic.", "Spin–orbit coupling splits a degenerate valence top, and in our tests on nine cubic crystals made the holes' density-of-states mass 1.8 times lighter.", "The remaining notes are on the crystal's structure and ground state.", "The ground state's two gaps alone don't show whether spin–orbit coupling has inverted the bands.", "Without spin–orbit coupling, the gap in r²SCAN of a compound of Pb, Bi or Po can be far wider than the real one, as it is in PbTe and Bi₂Te₃.", "With spin–orbit coupling a gap in r²SCAN is usually too narrow, unless the bands are inverted, so it needn't be nearer the real one than the gap without."], "caution": "Some of these results are doubtful; see the notes after them.", "structure": {"cell": {"a": 9.273}, "sites": [["Mg", "24e", 0.27, 0, 0], ["Bi", "8c", 0.25, 0.25, 0.25], ["P", "4a", 0, 0, 0], ["N", "4b", 0.5, 0.5, 0.5]], "relaxed_in": "r²SCAN", "starting_structure": "a calculated one from the Materials Project"}, "values": {"electron_mass_mₑ": 0.11, "electron_density_of_states_mass_mₑ": 0.096, "effective_density_of_conduction_states_at_300_K_per_cm3": 7.5e+17, "conduction_bottom_at": "Γ", "distance_to_the_next_conduction_band_eV": 0.02, "hole_mass_mₑ": 0.38, "hole_density_of_states_mass_mₑ": 1.0, "effective_density_of_valence_states_at_300_K_per_cm3": 2.7e+19, "valence_top_at": "Γ", "distance_to_the_next_valence_band_eV": 0.0}, "ground_state": {"method": "r²SCAN", "program": "dft", "energy_above_hull_meV_per_atom": 35, "magnetic_order": "none"}, "notes_on_the_results": {"notes": ["Spin–orbit coupling, which is left out, takes much of HSE06's gap, so the real masses may be far from these, and even several times lighter.", "Three bands meet at the valence top.", "Spin–orbit coupling may invert these bands, which would make these masses false."]}, "run_times": {"this_property": ["r²SCAN single point with band energies, 2 runs (10 atoms, 5×5×5 k-mesh): 10 s (bands at 20 k-points) and 18 s (bands at 105 k-points) on 4 vCPUs (AMD EPYC).", "r²SCAN single point with band energies, 4 runs (10 atoms, 5×5×5 k-mesh): from 7 s (bands at 203 k-points) to 19 s (bands at 208 k-points) on 16 vCPUs (AMD EPYC), summing to 47 s.", "BoltzTraP2, band interpolation and Boltzmann transport (10 atoms, 6 bands, 508 irreducible k-points): 18 s on 4 vCPUs (Intel Xeon).", "Together these used 16 vCPU-minutes."]}}